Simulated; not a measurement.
{"formula": "MgTa2O6", "space_group": "P4_2/mnm", "property": "electric field gradients and quadrupole couplings", "method": {"name": "r²SCAN", "program": "dft", "known_error": "In our tests on 74 crystals, 83 quadrupole couplings of various elements lay typically 10% from the measured ones, and within 25% four times in five, though small ones can be far off."}, "notes": ["The gradients are for atoms at rest. Vzz is the tensor's principal value of largest size. A coupling is the size of eQVzz/h, for the isotope's tabulated quadrupole moment Q (Stone, IAEA, INDC(NDS)-0833, 2021). A site's number counts its element's sites in the structure's order.", "Spin–orbit coupling is left out, which can move the gradients at and beside Ta. In our tests it moved some heavy elements' by next to nothing, and Bi's in Bi₂Se₃ by over half.", "The remaining notes are on the crystal's structure and ground state.", "A real form can lie above another if it is made at high pressure or temperature. DFT can also misrank two forms, as r²SCAN puts rutile above anatase, and hcp Co above bcc.", "In a wide-gap oxide of Ti, V, Nb, Ta, Mo or W, the gap in r²SCAN is typically 0 to 15% below the measured edge of absorption, by our tests."], "caution": "Some of these results are doubtful; see the notes after them.", "structure": {"cell": {"a": 4.724, "c": 9.191}, "sites": [["Mg", "2a", 0, 0, 0], ["Ta", "4e", 0, 0, 0.3322], ["O", "4f", 0.3106, 0.3106, 0], ["O", "8j", 0.2977, 0.2977, 0.3244]], "relaxed_in": "r²SCAN", "starting_structure": "a measured one from the Crystallography Open Database"}, "values": {"sites": {"Mg": {"Vzz_1e21_V_per_m2": 0.49, "asymmetry": 0.82, "Vzz_axis": "at right angles to c", "isotope": "25Mg", "quadrupole_coupling_size_MHz": 2.37, "highest_NQR_line_MHz": 0.645}, "Ta": {"Vzz_1e21_V_per_m2": -10.5, "asymmetry": 0.98, "isotope": "181Ta", "quadrupole_coupling_size_MHz": 801, "highest_NQR_line_MHz": 154}, "O1": {"Vzz_1e21_V_per_m2": -1.38, "asymmetry": 0.58, "isotope": "17O", "quadrupole_coupling_size_MHz": 0.855, "highest_NQR_line_MHz": 0.242}, "O2": {"Vzz_1e21_V_per_m2": -2.53, "asymmetry": 0.6, "isotope": "17O", "quadrupole_coupling_size_MHz": 1.56, "highest_NQR_line_MHz": 0.442}}}, "ground_state": {"method": "r²SCAN", "program": "dft", "energy_above_hull_meV_per_atom": 6, "magnetic_order": "none"}, "notes_on_the_results": {"notes": ["Where the asymmetry is near 1, Vzz's sign and axis say little.", "The remaining notes are on the crystal's structure and ground state.", "The crystal lies 6 meV per atom above another structure of this formula, one built by analogy with a form of CdTa₂O₆, in space group Pbcn."]}, "run_times": {"this_property": ["r²SCAN single point with electric field gradients (18 atoms, 192 k-points): 5 s on 4 vCPUs (AMD EPYC)."]}}